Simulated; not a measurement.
{"formula": "MoP", "space_group": "P-6m2", "property": "core-level binding energy in X-ray photoemission", "of": {"line": "P 2p3/2"}, "method": {"name": "HSE06 without the valence electrons' spin–orbit coupling, with a core electron lifted to the Fermi level on one atom in a supercell of 54 atoms, and the valence electrons relaxed (ΔSCF)", "program": "dft", "known_error": "In our tests without moments, this calculation in HSE06 missed 25 measured lines of B to Ti by 0.45 eV on average, mostly on the low side."}, "notes": ["The energies are the calculation's own, with no measured line to set their scale. In the supercell, the DFT code's search for a lower state of the electrons was off. Satellites, vibrations and surfaces are left out."], "structure": {"cell": {"a": 3.235, "c": 3.182}, "sites": [["Mo", "1a", 0, 0, 0], ["P", "1d", "1/3", "2/3", 0.5]], "relaxed_in": "r²SCAN", "starting_structure": "a measured one from the Crystallography Open Database"}, "values": {"binding_energy_from_the_fermi_level_eV": 129.37, "counted_from": "the Fermi level"}, "ground_state": {"method": "r²SCAN", "program": "dft", "energy_above_hull_meV_per_atom": 0, "magnetic_order": "none"}, "notes_on_the_results": {"notes": ["The same calculation in plain r²SCAN gives 131.07 eV. Part of that difference is the core's own, and alike in all of the element's crystals."]}, "run_times": {"this_property": ["HSE06 single point (2 atoms, 12×12×12 k-mesh): 36 s on 16 vCPUs (AMD EPYC).", "HSE06 ΔSCF core-level binding energy from a ground state and a spin-polarised core-hole run (54 atoms, 4×4×4 k-mesh): 41 min on 32 vCPUs (Intel Xeon).", "r²SCAN single point (2 atoms, 12×12×12 k-mesh): 6 s on 4 vCPUs (AMD EPYC).", "r²SCAN ΔSCF core-level binding energy from a ground state and a spin-polarised core-hole run (54 atoms, 4×4×4 k-mesh): 2.2 min on 16 vCPUs (AMD EPYC).", "Together these used 23 vCPU-hours."]}}